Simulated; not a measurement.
{"material": "Sr₀.₅Pb₀.₅Hf₀.₂₅Ge₀.₇₅O₃/YAl₀.₇₅In₀.₂₅O₃ on Sr₀.₅Pb₀.₅Hf₀.₂₅Ge₀.₇₅O₃(001)", "family": "junctions of perovskite oxides", "design": {"substrate": "Sr0.5Pb0.5Hf0.25Ge0.75O3", "face": "001", "first": "Sr0.5Pb0.5Hf0.25Ge0.75O3", "second": "YAl0.75In0.25O3"}, "junction": "Sr₀.₅Pb₀.₅Hf₀.₂₅Ge₀.₇₅O₃/YAl₀.₇₅In₀.₂₅O₃ on Sr₀.₅Pb₀.₅Hf₀.₂₅Ge₀.₇₅O₃(001)", "structure": "perovskite", "substrate": "Sr₀.₅Pb₀.₅Hf₀.₂₅Ge₀.₇₅O₃", "face": "(001)", "method": {"program": "dft", "version": "0.2.0 for most permittivities and relaxations of superlattices", "settings": "PAW at 520 eV. Each layer is relaxed in r²SCAN as a strained bulk crystal. Its band edges are those of a dielectric-dependent hybrid, which is PBE0 with its share of exact exchange set once to the inverse of the layer's electronic permittivity in r²SCAN. r²SCAN adds the shifts from a finer k-mesh and from spin–orbit coupling. The potentials at the atoms of an r²SCAN superlattice line up the two layers, whose middles are held while the interfaces relax, and the barriers are the mean of its two interfaces'."}, "check_against_measurements": {"summary": "The barrier for holes was compared with five measured junctions (Schafranek et al., 2011; Treske et al., 2015; Baniecki et al., 2017; Kim et al., 2019; Hoffmann et al., 2026), which are too few for a verdict. Two of the five are photoemission values that their authors think 0.3 and 0.4 eV too small, and two more junctions were left out since laboratories disagree. Its mean error was 0.58 eV in a value, more than the measured values' mean size of 0.34 eV, and 0.43 eV in a change between two junctions, which beats predicting no change (0.73 eV) only through one of the five. Two barriers calculated as 1.1 eV were measured as 0.16 and 0.30 eV, and one calculated as −0.54 eV as 0.15 eV. HSE06, which hadn't been chosen beforehand, did better on the same five, with 0.37 eV in a value and 0.16 eV in a change. The barrier for electrons did worse than predicting no change, with a mean error of 1.2 eV on six junctions, whose values were derived from valence offsets and gaps, or from tunnelling fits that their authors call underestimates (Kim et al., 2017 and 2019; Cho et al., 2021). Alloys and the gaps are unchecked.", "properties": {"barrier for holes": {"bar": "missed, with too few cases, an error in a change of 0.43 eV, against a bar of 0.35 and 0.73 for predicting no change, and an error in a value of 0.58 eV, against a bar of 0.17", "least_change_taken_as_resolved": "0.75 eV"}}, "failed": {"barrier for electrons": "an error in a change of 0.83 eV, against a bar of 0.13 and 0.27 for predicting no change"}}, "warnings": "An alloy is one small ordered cell, the interfaces are undoped, and the atoms don't vibrate. Whether a layer could be grown, or would relax its strain, separate or take another structure, is untested. Each bulk layer keeps a centre of inversion, so a ferroelectric is calculated unpolarised. The superlattice's free planes can polarise. In five junctions with a titanate, barring their moves in the plane changed the r²SCAN line-up by up to 0.05 eV. Relaxed in the DFT code's r²SCAN, eleven alloys' lattice constants lay from 0.1% below to 0.8% above the interpolated ones, so an alloy's strains can be out by that much. Two B cations in equal amounts are in rock-salt order, whose gap may be far from a random alloy's. The layers share an AO plane at one interface and a BO₂ plane at the other, and the barriers are the mean of the two. Those planes leave no charge even where the cations' valences differ, so any electron gas is left out.", "definitions": "The barrier for electrons is the second layer's conduction edge less the first's, and that for holes is the first's valence edge less the second's. Of the four methods, the last is the result, and the only one that the check against measurements speaks of. The substrate only sets the lattice in the plane. Strain is positive under tension, against a lattice that in an alloy is interpolated linearly between calculated ones.", "barriers_from_the_first_layer_into_the_second_eV": {"r²SCAN": {"electrons": 2.394, "holes": 0.32}, "HSE06": {"electrons": 2.278, "holes": 0.596}, "dielectric-dependent hybrid": {"electrons": 2.463, "holes": 0.861}, "that hybrid with spin–orbit coupling": {"electrons": 2.483, "holes": 0.868}}, "calculated_alignment": "straddling (type I)", "layers": [{"material": "Sr₀.₅Pb₀.₅Hf₀.₂₅Ge₀.₇₅O₃", "is_an_ordered_model_of_an_alloy": true, "strains_along_the_cell_vectors_in_the_plane_percent": [0.0, 0.0], "principal_strains_in_the_plane_percent": [0.0, 0.0], "strain_along_the_growth_percent": 0.42, "mean_bonds_A": {"Hf–O": 2.049, "Ge–O": 1.915}, "mean_B_O_B_angles_degrees": {"in the plane": 178.2, "across the plane": 178.3}, "electronic_permittivity_r2scan": 4.86, "share_of_exact_exchange": 0.206, "orbitals_of_the_edges_r2scan": {"valence": {"O 2p": 0.687, "Ge 4p": 0.013, "Pb 6s": 0.294}, "conduction": {"O 2s": 0.162, "O 2p": 0.209, "Hf 6s": 0.038, "Hf 5d": 0.009, "Ge 4s": 0.565, "Pb 6s": 0.006}}, "gap_eV": {"r²SCAN": 2.495, "HSE06": 3.284, "dielectric-dependent hybrid": 3.618, "that hybrid with spin–orbit coupling": 3.59}, "structure_before_relaxing_A": {"symbols": ["O", "O", "O", "O", "O", "O", "O", "O", "O", "O", "O", "O", "Hf", "Ge", "Ge", "Ge", "Sr", "Pb", "Sr", "Pb"], "cell": [[5.503, 0.0, 0.0], [0.0, 5.503, 0.0], [0.0, 0.0, 7.782]], "positions": [[1.238175, 1.513325, -0.19456], [3.989675, 1.238175, 0.19456], [1.513325, 4.264825, -0.19456], [4.264825, 3.989675, 0.19456], [0.275135, 0.0, 1.9455], [2.476365, 2.7515, 1.9455], [1.238175, 1.513325, 4.08556], [3.989675, 1.238175, 3.69644], [1.513325, 4.264825, 4.08556], [4.264825, 3.989675, 3.69644], [-0.275135, 0.0, 5.8365], [3.026635, 2.7515, 5.8365], [0.0, 0.0, 0.0], [2.7515, 2.7515, 0.0], [0.0, 0.0, 3.891], [2.7515, 2.7515, 3.891], [2.7515, 0.0, 1.9455], [0.0, 2.7515, 1.9455], [2.7515, 0.0, 5.8365], [0.0, 2.7515, 5.8365]]}, "structure_after_relaxing_A": {"symbols": ["O", "O", "O", "O", "O", "O", "O", "O", "O", "O", "O", "O", "Hf", "Ge", "Ge", "Ge", "Sr", "Pb", "Sr", "Pb"], "cell": [[5.503, 0.0, 0.0], [0.0, 5.503, 0.0], [-0.000876, -5.6e-05, 7.814608]], "positions": [[1.463325, 1.422521, 7.797368], [4.03343, 1.417215, 0.017003], [1.468694, 4.085729, 7.797605], [4.038799, 4.080423, 0.01724], [0.023485, 0.000129, 2.064653], [2.717443, 2.751365, 2.02348], [1.384218, 1.364519, 3.926401], [4.120105, 1.366717, 3.888379], [1.38202, 4.136228, 3.926229], [4.117906, 4.138425, 3.888207], [5.478639, -0.000185, 5.749955], [2.784682, 2.751579, 5.791128], [0.0, 0.0, -0.0], [2.7515, 2.7515, 0.0], [-0.000438, -2.8e-05, 3.907304], [2.751062, 2.751472, 3.907304], [2.751881, -0.000115, 2.014979], [0.008532, 2.751548, 2.061889], [2.750243, 5.9e-05, 5.799629], [-0.009408, 2.751396, 5.752719]]}}, {"material": "YAl₀.₇₅In₀.₂₅O₃", "is_an_ordered_model_of_an_alloy": true, "strains_along_the_cell_vectors_in_the_plane_percent": [2.88, 2.88], "principal_strains_in_the_plane_percent": [2.88, 2.88], "strain_along_the_growth_percent": -2.03, "mean_bonds_A": {"In–O": 2.136, "Al–O": 1.954}, "mean_B_O_B_angles_degrees": {"in the plane": 147.8, "across the plane": 144.2}, "electronic_permittivity_r2scan": 3.94, "share_of_exact_exchange": 0.254, "orbitals_of_the_edges_r2scan": {"valence": {"O 2p": 0.987, "Y 4d": 0.006}, "conduction": {"O 2s": 0.274, "O 2p": 0.122, "In 5s": 0.198, "Al 3s": 0.091, "Y 4s": 0.011, "Y 5s": 0.236, "Y 4d": 0.068}}, "gap_eV": {"r²SCAN": 5.209, "HSE06": 6.158, "dielectric-dependent hybrid": 6.941, "that hybrid with spin–orbit coupling": 6.94}, "structure_before_relaxing_A": {"symbols": ["O", "O", "O", "O", "O", "O", "O", "O", "O", "O", "O", "O", "In", "Al", "Al", "Al", "Y", "Y", "Y", "Y"], "cell": [[5.503, 0.0, 0.0], [0.0, 5.503, 0.0], [0.0, 0.0, 7.437257]], "positions": [[1.238175, 1.513325, -0.185922], [3.989675, 1.238175, 0.185922], [1.513325, 4.264825, -0.185922], [4.264825, 3.989675, 0.185922], [0.275164, 0.0, 1.859314], [2.476336, 2.7515, 1.859314], [1.238175, 1.513325, 3.904551], [3.989675, 1.238175, 3.532706], [1.513325, 4.264825, 3.904551], [4.264825, 3.989675, 3.532706], [-0.275164, 0.0, 5.577943], [3.026664, 2.7515, 5.577943], [0.0, 0.0, 0.0], [2.7515, 2.7515, 0.0], [0.0, 0.0, 3.718628], [2.7515, 2.7515, 3.718628], [2.7515, 0.0, 1.859314], [0.0, 2.7515, 1.859314], [2.7515, 0.0, 5.577943], [0.0, 2.7515, 5.577943]]}, "structure_after_relaxing_A": {"symbols": ["O", "O", "O", "O", "O", "O", "O", "O", "O", "O", "O", "O", "In", "Al", "Al", "Al", "Y", "Y", "Y", "Y"], "cell": [[5.503, 0.0, 0.0], [0.0, 5.503, 0.0], [0.032739, 0.076846, 7.411366]], "positions": [[1.174804, 1.863855, 7.032621], [3.691659, 1.122749, 0.367404], [1.84408, 4.457097, 7.043962], [4.360935, 3.715991, 0.378745], [0.591455, 0.236205, 1.991095], [2.216621, 2.954369, 1.893468], [1.154922, 1.66999, 4.105901], [3.901544, 1.169717, 3.326916], [1.634194, 4.410129, 4.084449], [4.380817, 3.909856, 3.305465], [4.944284, -0.159359, 5.42027], [3.319118, 2.625477, 5.517897], [0.0, -0.0, 0.0], [2.7515, 2.7515, 0.0], [0.016369, 0.038423, 3.705683], [2.767869, 2.789923, 3.705683], [2.809542, -0.315026, 1.892897], [-0.028459, 2.480617, 1.906517], [2.726197, 0.391872, 5.518469], [0.061197, 3.099229, 5.504849]]}}], "superlattice": {"thicknesses_A": {"Sr₀.₅Pb₀.₅Hf₀.₂₅Ge₀.₇₅O₃": 21.5, "YAl₀.₇₅In₀.₂₅O₃": 24.1}, "atoms_held": [1, 3, 6, 8, 11, 14, 17, 20, 23, 26, 29, 31, 34, 36, 39, 42, 45, 48, 51, 53, 56, 59, 63, 66, 70, 73, 76, 79, 82, 85, 89, 92, 95, 98, 102, 105, 108, 111, 115, 118], "structure_before_relaxing_A": {"symbols": ["O", "O", "O", "O", "O", "O", "O", "O", "O", "O", "O", "O", "O", "O", "O", "O", "O", "O", "O", "O", "O", "O", "O", "O", "O", "O", "O", "O", "O", "O", "O", "O", "O", "Hf", "Hf", "Hf", "Ge", "Ge", "Ge", "Ge", "Ge", "Ge", "Ge", "Ge", "Sr", "Sr", "Sr", "Pb", "Pb", "Pb", "Sr", "Sr", "Pb", "Pb", "Pb", "O", "O", "O", "O", "O", "O", "O", "O", "O", "O", "O", "O", "O", "O", "O", "O", "O", "O", "O", "O", "O", "O", "O", "O", "O", "O", "O", "O", "O", "O", "O", "O", "O", "O", "O", "O", "O", "O", "O", "In", "In", "In", "Al", "Al", "Al", "Al", "Al", "Al", "Al", "Al", "Al", "Al", "Y", "Y", "Y", "Y", "Y", "Y", "Y", "Y", "Y", "Y", "Y", "Y", "Y"], "cell": [[5.503, 0.0, 0.0], [0.0, 5.503, 0.0], [0.103993, 0.249596, 45.577112]], "positions": [[1.568194, 1.672172, 45.559872], [1.463325, 1.422521, 7.797368], [1.462449, 1.422465, 15.611976], [4.032554, 1.417159, 7.831611], [4.031678, 1.417103, 15.646219], [1.573563, 4.33538, 45.560109], [1.468694, 4.085729, 7.797605], [1.467818, 4.085673, 15.612213], [4.037923, 4.080367, 7.831848], [4.037047, 4.080311, 15.646456], [0.023485, 5.503129, 2.064653], [0.022609, 5.503073, 9.879261], [5.524733, 5.503017, 17.693869], [2.717443, 2.751365, 2.02348], [2.716567, 2.751309, 9.838088], [2.715691, 2.751253, 17.652696], [1.384218, 1.364519, 3.926401], [1.383342, 1.364463, 11.741009], [1.382466, 1.364407, 19.555617], [4.120105, 1.366717, 3.888379], [4.119229, 1.366661, 11.702987], [4.118353, 1.366605, 19.517595], [1.38202, 4.136228, 3.926229], [1.381144, 4.136172, 11.740837], [1.380268, 4.136116, 19.555445], [4.117906, 4.138425, 3.888207], [4.11703, 4.138369, 11.702815], [4.116154, 4.138313, 19.517423], [5.478639, 5.502815, 5.749955], [5.477763, 5.502759, 13.564563], [2.784682, 2.751579, 5.791128], [2.783806, 2.751523, 13.605736], [2.78293, 2.751467, 21.420344], [-0.0, -0.0, -0.0], [5.502124, 5.502944, 7.814608], [5.501248, 5.502888, 15.629216], [2.750624, 2.751444, 7.814608], [2.749748, 2.751388, 15.629216], [5.502562, 5.502972, 3.907304], [5.501686, 5.502916, 11.721912], [5.50081, 5.50286, 19.53652], [2.751062, 2.751472, 3.907304], [2.750186, 2.751416, 11.721912], [2.74931, 2.75136, 19.53652], [2.751881, 5.502885, 2.014979], [2.751005, 5.502829, 9.829587], [2.750129, 5.502773, 17.644195], [0.008532, 2.751548, 2.061889], [5.510656, 2.751492, 9.876497], [5.50978, 2.751436, 17.691105], [2.750243, 5.503059, 5.799629], [2.749367, 5.503003, 13.614237], [5.493592, 2.751396, 5.752719], [5.492716, 2.75134, 13.567327], [5.49184, 2.751284, 21.381935], [1.147841, 1.806066, 22.964269], [1.18058, 1.882912, 30.375635], [1.213319, 1.959759, 37.787001], [3.697435, 1.141806, 23.710418], [3.730174, 1.218652, 31.121784], [3.762913, 1.295498, 38.53315], [3.691659, 1.122749, 0.367404], [1.817117, 4.399309, 22.97561], [1.849856, 4.476155, 30.386976], [1.882595, 4.553001, 37.798342], [4.366711, 3.735049, 23.721759], [4.39945, 3.811894, 31.133125], [4.432189, 3.888741, 38.544491], [4.360935, 3.715991, 0.378745], [0.597231, 0.255262, 25.334109], [0.62997, 0.332108, 32.745475], [0.662709, 0.408954, 40.156841], [2.222397, 2.973426, 25.236482], [2.255136, 3.050272, 32.647848], [2.287875, 3.127118, 40.059214], [1.160698, 1.689048, 27.448915], [1.193437, 1.765894, 34.860281], [1.226176, 1.842739, 42.271647], [3.90732, 1.188774, 26.66993], [3.940059, 1.26562, 34.081296], [3.972798, 1.342466, 41.492662], [1.63997, 4.429187, 27.427463], [1.672709, 4.506032, 34.838829], [1.705448, 4.582879, 42.250195], [4.386593, 3.928913, 26.648479], [4.419332, 4.00576, 34.059845], [4.452071, 4.082605, 41.471211], [4.917321, 5.285853, 21.351918], [4.95006, 5.362699, 28.763284], [4.982799, 5.439544, 36.17465], [5.015538, 5.51639, 43.586016], [3.324894, 2.644534, 28.860911], [3.357633, 2.721381, 36.272277], [3.390372, 2.798226, 43.683643], [5.508776, 5.522058, 23.343014], [5.541515, 5.598904, 30.75438], [5.574254, 5.67575, 38.165746], [2.757276, 2.770558, 23.343014], [2.790015, 2.847404, 30.75438], [2.822754, 2.924249, 38.165746], [2.7515, 2.7515, 0.0], [5.525145, 5.560481, 27.048697], [5.557884, 5.637326, 34.460063], [5.590623, 5.714172, 41.871429], [2.773645, 2.80898, 27.048697], [2.806384, 2.885826, 34.460063], [2.839123, 2.962673, 41.871429], [2.815318, 5.207032, 25.235911], [2.848057, 5.283878, 32.647277], [2.880796, 5.360724, 40.058643], [5.480317, 2.499675, 25.249531], [5.513056, 2.576521, 32.660897], [5.545795, 2.653366, 40.072263], [2.699234, 0.334084, 21.450117], [2.731973, 0.410929, 28.861483], [2.764712, 0.487776, 36.272849], [2.797451, 0.564622, 43.684215], [0.066973, 3.118286, 28.847863], [0.099712, 3.195132, 36.259229], [0.132451, 3.271979, 43.670595]]}, "structure_after_relaxing_A": {"symbols": ["O", "O", "O", "O", "O", "O", "O", "O", "O", "O", "O", "O", "O", "O", "O", "O", "O", "O", "O", "O", "O", "O", "O", "O", "O", "O", "O", "O", "O", "O", "O", "O", "O", "Hf", "Hf", "Hf", "Ge", "Ge", "Ge", "Ge", "Ge", "Ge", "Ge", "Ge", "Sr", "Sr", "Sr", "Pb", "Pb", "Pb", "Sr", "Sr", "Pb", "Pb", "Pb", "O", "O", "O", "O", "O", "O", "O", "O", "O", "O", "O", "O", "O", "O", "O", "O", "O", "O", "O", "O", "O", "O", "O", "O", "O", "O", "O", "O", "O", "O", "O", "O", "O", "O", "O", "O", "O", "O", "O", "In", "In", "In", "Al", "Al", "Al", "Al", "Al", "Al", "Al", "Al", "Al", "Al", "Y", "Y", "Y", "Y", "Y", "Y", "Y", "Y", "Y", "Y", "Y", "Y", "Y"], "cell": [[5.503, 0.0, 0.0], [0.0, 5.503, 0.0], [0.103993, 0.249596, 45.577112]], "positions": [[1.330633, 1.885744, 45.183423], [1.463325, 1.422521, 7.797368], [1.487018, 1.399493, 15.561888], [4.032554, 1.417159, 7.831611], [4.049115, 1.457849, 15.703931], [1.743262, 4.550084, 45.234607], [1.468694, 4.085729, 7.797605], [1.424684, 4.061388, 15.539295], [4.037923, 4.080367, 7.831848], [3.997241, 4.117931, 15.689107], [0.146893, 5.471955, 2.066223], [0.022609, 5.503073, 9.879261], [5.688993, 5.504865, 17.687498], [2.616693, 2.778475, 2.015022], [2.716567, 2.751309, 9.838088], [2.516987, 2.810219, 17.667855], [1.405678, 1.323632, 4.000585], [1.383342, 1.364463, 11.741009], [1.316176, 1.405042, 19.757001], [4.12439, 1.348761, 3.832775], [4.119229, 1.366661, 11.702987], [4.016342, 1.316725, 19.288734], [1.372097, 4.128816, 4.014216], [1.381144, 4.136172, 11.740837], [1.564244, 4.329009, 19.804104], [4.128265, 4.127366, 3.825949], [4.11703, 4.138369, 11.702815], [4.206203, 4.103444, 19.284095], [5.417314, 5.497, 5.758289], [5.477763, 5.502759, 13.564563], [2.855149, 2.747028, 5.779217], [2.783806, 2.751523, 13.605736], [3.032569, 2.609846, 21.350544], [-0.046707, 0.051272, 0.032768], [5.502124, 5.502944, 7.814608], [5.505012, 5.510006, 15.629223], [2.750624, 2.751444, 7.814608], [2.729349, 2.762796, 15.613623], [5.514925, 5.50612, 3.918346], [5.501686, 5.502916, 11.721912], [5.462323, 5.552217, 19.523468], [2.688582, 2.737387, 3.886034], [2.750186, 2.751416, 11.721912], [2.815977, 2.848532, 19.525876], [2.740816, 5.463289, 2.070698], [2.751005, 5.502829, 9.829587], [2.727279, 5.519212, 17.617722], [-0.106931, 2.783147, 2.069738], [5.510656, 2.751492, 9.876497], [5.49384, 2.757268, 17.643723], [2.752974, 5.495585, 5.809784], [2.749367, 5.503003, 13.614237], [5.42789, 2.752798, 5.750134], [5.492716, 2.75134, 13.567327], [5.575064, 2.82268, 21.436325], [1.253181, 1.7077, 23.102591], [1.18058, 1.882912, 30.375635], [1.216384, 1.967846, 37.788758], [3.789333, 1.180378, 23.648485], [3.730174, 1.218652, 31.121784], [3.77151, 1.308764, 38.536956], [3.777703, 1.156949, 0.128484], [1.910282, 4.439957, 23.017384], [1.849856, 4.476155, 30.386976], [1.887462, 4.560395, 37.799414], [4.329609, 3.769702, 23.789499], [4.39945, 3.811894, 31.133125], [4.432817, 3.901807, 38.550278], [4.326347, 3.822099, 0.120897], [0.597583, 0.214273, 25.348299], [0.62997, 0.332108, 32.745475], [0.670633, 0.421776, 40.146524], [2.22857, 2.977131, 25.2606], [2.255136, 3.050272, 32.647848], [2.295551, 3.138835, 40.053918], [1.164484, 1.682343, 27.448252], [1.193437, 1.765894, 34.860281], [1.225505, 1.858951, 42.252006], [3.916085, 1.183167, 26.660375], [3.940059, 1.26562, 34.081296], [3.971514, 1.340446, 41.501219], [1.646461, 4.421102, 27.447229], [1.672709, 4.506032, 34.838829], [1.706168, 4.600326, 42.238725], [4.396376, 3.912885, 26.668277], [4.419332, 4.00576, 34.059845], [4.474274, 4.099215, 41.490274], [5.021744, 5.575713, 21.298741], [4.948954, 5.360452, 28.767715], [4.982799, 5.439544, 36.17465], [5.102719, 5.584552, 43.604745], [3.326891, 2.6376, 28.867148], [3.357633, 2.721381, 36.272277], [3.345735, 2.840214, 43.631521], [5.556977, 5.432196, 23.34205], [5.541515, 5.598904, 30.75438], [5.578506, 5.68344, 38.16065], [2.749813, 2.777485, 23.415024], [2.790015, 2.847404, 30.75438], [2.826356, 2.932095, 38.161636], [2.787634, 2.778328, -0.057925], [5.533376, 5.53145, 27.055213], [5.557884, 5.637326, 34.460063], [5.61209, 5.723985, 41.861714], [2.779389, 2.822622, 27.061546], [2.806384, 2.885826, 34.460063], [2.820308, 2.971953, 41.857316], [2.8396, 5.226721, 25.217114], [2.848057, 5.283878, 32.647277], [2.889657, 5.372157, 40.052773], [5.484316, 2.453273, 25.258613], [5.513056, 2.576521, 32.660897], [5.547747, 2.66258, 40.073163], [2.733952, 0.329812, 21.434727], [2.731865, 0.408816, 28.861275], [2.764712, 0.487776, 36.272849], [2.810686, 0.565297, 43.674674], [0.066805, 3.110811, 28.844918], [0.099712, 3.195132, 36.259229], [0.123617, 3.277816, 43.674159]]}}, "run_times": ["r²SCAN relaxation of a strained layer in the DFT code, 4 runs (20 atoms): 52 to 121 s each on 16 vCPUs (Intel Xeon).", "r²SCAN bands and permittivity of a strained layer in the DFT code, 2 runs (20 atoms): 71 to 150 s each on 16 vCPUs (AMD EPYC, Intel Xeon).", "r²SCAN, HSE06, dielectric-dependent hybrid and spin–orbit levels of a strained layer in the DFT code, 2 runs (20 atoms): 88 to 284 s each on 16 vCPUs (AMD EPYC, Intel Xeon).", "r²SCAN relaxation of the superlattice (120 atoms): 380 s on 16 vCPUs (Intel Xeon)."]}